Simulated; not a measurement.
{"material": "amorphous SiO₂/largely crystalline HfO₂ with an oxide layer of 75% In and 25% V", "family": "dipole layers between amorphous silica and largely crystalline hafnia", "design": {"dopant": "In", "codopant": "V", "share": 25}, "added_cations_1e14_per_cm2": {"In": 5.44, "V": 1.81}, "method": "Learned potentials made this structure. NEP89 quenched the two films, and PET-MAD relaxed them, and then, with every mass set to 25 u, melted the middle of the stack at 5000 K, held it at 3200 K for 4.5 ps, cooled it to 1400 K in 9 ps and then to 100 K, and relaxed it. r²SCAN at 500 eV (PAW, Γ point, dipole correction) then relaxed it for up to 12 steps, towards 0.12 eV/Å. Atoms tagged 0 stayed where the potentials put them, and those tagged 2 moved as one body. The undoped stacks' and crystalline oxides' values were calculated beforehand in the DFT code, with the same PAW files. A threshold shift is the vacuum step of a blank, which is the same stack with a layer of HfO₂, less this stack's.", "check_against_measurements": "This method missed its check: for six elements, differences between mean shifts were 0.32 V off, where 0.25 was allowed and predicting no change gives 0.44. That supports a large change's direction, and not its size. The other quantities are unchecked. No measured shift was compared for In. No measured shift was compared for V.", "limits": "There is no silicon channel, gate metal or fixed charge, and the layer was put at the interface by hand. The potentials have no explicit long-range electrostatics. PET-MAD's energies favour large dipoles more than r²SCAN's do, so it probably exaggerates differences between layers. The slab's free faces can set its gap. The melt's height is fixed by an assumed volume for each oxide, which the added thickness mostly repeats.", "note": "This is one small glass. Its step scatters from glass to glass by 0.6 to 1.2 V, depending on the layer, so only the mean of many is a prediction. A state's shares are as the DFT code divides it among the atoms, and another division would give other shares.", "zero_of_the_shifts": "The blank only adds HfO₂ to HfO₂, which should shift nothing, yet its vacuum step lies 0.26 ± 0.05 V from that of the stack with no layer, for an unknown cause. So the zero of these shifts is unsure by about that much, and those from the blank were mostly more negative than the measured ones. This layer's mean shift is negative from the blank and positive from the stack with no layer, so the calculation doesn't show which way it moves a threshold.", "threshold_shift_of_all_cells_V": {"mean": -0.093, "standard_error": 0.066, "cells": 123, "mean_from_the_stack_with_no_layer": 0.174}, "r2SCAN": {"vacuum_step_hafnia_less_silica_eV": -2.45, "slab_gap_eV": 2.038, "highest_filled_state_shares": {"Si": 0.03, "O": 0.96, "Hf": 0.0, "V": 0.0, "In": 0.01}, "lowest_empty_state_shares": {"Si": 0.0, "O": 0.29, "Hf": 0.02, "V": 0.67, "In": 0.02}, "threshold_shift_V": 0.834, "largest_force_left_eV_per_angstrom": 0.087, "dopants": {"In": {"effective_coordination_number": 4.4, "oxygen_bond_angstrom": 2.09, "share_of_its_oxygens_on_Si": 0.23, "share_of_its_oxygens_on_Hf": 0.5}, "V": {"effective_coordination_number": 3.65, "oxygen_bond_angstrom": 1.696, "share_of_its_oxygens_on_Si": 0.14, "share_of_its_oxygens_on_Hf": 0.14}}, "Si_O_Si_bridges": 43, "oxygens_on_one_Si": 10, "O_O_bonds": 0}, "structure_from_the_learned_potentials": {"cell_angstrom": [10.5, 10.5, 29.0], "elements": "Si O Si O O O O O O Si O O O O Si Si O Si O Si O O O O Si O Si Si O O Si O O Si Si Si O O O Si O Si O O O Si Si Si Si O O O O O O O O O O O Si Si O O Si O O Si O O O O Hf O O O O O O O O O O O Hf Hf Hf O Hf O O O O O Hf Hf O O Hf O Hf O O O Hf O O O O Hf Hf O O Hf O O O O Hf Hf O O Hf Hf O O Hf O O Hf O O O Hf Hf O O O Hf O Hf O Hf O V O In In V O O O In O In O In O O O O O O O In O", "tags": "1110101011001010111000011000011000001001101011011110011011100010000111001111212221121112122211122121222212112221222121112112111221111221122122221111111111111111111111", "positions_angstrom": [[3.524, 9.544, 11.432], [1.478, 0.937, 10.621], [2.356, 1.458, 13.874], [9.895, 1.526, 6.115], [9.996, 9.896, 11.424], [2.95, 8.216, 5.392], [3.315, 0.239, 14.316], [3.954, 6.67, 8.817], [10.02, 2.246, 10.363], [0.88, 0.078, 11.866], [7.539, 0.433, 5.346], [5.524, 9.154, 5.317], [0.4, 6.841, 11.995], [8.316, 4.594, 7.758], [8.37, 9.778, 11.433], [4.426, 3.384, 8.64], [5.678, 2.336, 12.241], [7.216, 4.691, 8.927], [3.07, 2.35, 12.702], [0.412, 2.685, 6.657], [1.203, 8.597, 7.304], [1.874, 0.763, 8.282], [1.94, 2.366, 6.241], [7.286, 6.226, 9.452], [6.747, 7.245, 10.614], [10.326, 4.081, 6.092], [7.068, 9.426, 5.788], [8.041, 10.284, 8.387], [0.317, 2.795, 8.286], [5.795, 8.272, 9.783], [1.076, 1.737, 16.534], [9.375, 7.399, 7.338], [2.1, 6.208, 6.887], [9.219, 7.242, 5.72], [4.06, 9.236, 6.047], [2.875, 1.327, 7.092], [5.668, 7.496, 14.626], [3.12, 4.274, 8.312], [8.546, 5.795, 5.395], [9.181, 3.597, 10.797], [7.973, 0.11, 12.797], [1.636, 7.568, 6.114], [7.88, 8.207, 11.361], [5.764, 4.244, 8.287], [7.715, 3.65, 10.057], [4.285, 2.061, 11.586], [8.265, 1.59, 6.223], [4.373, 8.194, 9.033], [0.274, 6.409, 10.379], [4.213, 2.962, 10.21], [7.82, 10.35, 9.984], [0.289, 7.352, 5.188], [3.415, 0.221, 6.048], [9.877, 5.055, 10.427], [3.285, 8.859, 9.996], [9.588, 9.929, 8.051], [8.909, 3.48, 12.373], [4.13, 0.507, 11.158], [8.812, 4.354, 15.889], [7.849, 1.303, 7.802], [10.303, 8.498, 8.101], [2.657, 5.803, 8.361], [1.606, 5.967, 9.584], [7.112, 9.356, 7.42], [8.732, 4.411, 6.214], [4.313, 8.902, 7.598], [8.168, 8.371, 5.186], [0.78, 1.658, 9.356], [1.959, 2.248, 15.26], [10.348, 7.794, 9.587], [4.19, 2.051, 7.738], [7.878, 3.098, 5.721], [1.03, 4.526, 18.403], [6.346, 8.777, 18.573], [2.76, 3.516, 18.13], [2.509, 8.972, 18.168], [0.787, 4.269, 23.813], [4.284, 5.876, 20.131], [4.288, 4.269, 23.813], [0.788, 9.518, 23.814], [9.54, 1.86, 21.804], [2.494, 6.096, 17.998], [6.424, 4.097, 14.361], [7.788, 9.517, 23.813], [7.793, 10.251, 18.248], [4.454, 9.81, 18.416], [5.967, 7.128, 19.686], [4.29, 9.518, 23.813], [2.564, 2.038, 19.66], [6.039, 9.835, 21.994], [6.037, 1.862, 21.804], [9.54, 9.834, 21.993], [9.497, 0.87, 18.248], [7.74, 0.791, 20.186], [4.074, 8.902, 14.408], [2.538, 8.367, 23.384], [4.285, 7.078, 23.751], [4.289, 8.406, 19.886], [9.539, 3.118, 23.386], [5.999, 0.823, 18.2], [4.289, 5.703, 22.283], [7.791, 4.268, 23.814], [7.791, 7.076, 23.754], [4.29, 1.828, 23.76], [9.694, 7.183, 19.581], [2.538, 4.587, 21.995], [7.827, 9.6, 16.362], [0.338, 3.072, 17.152], [9.54, 4.582, 21.991], [6.039, 3.117, 23.387], [9.54, 8.367, 23.384], [7.927, 3.273, 19.531], [0.789, 7.076, 23.757], [4.29, 0.456, 22.288], [2.533, 7.113, 21.8], [0.88, 5.919, 20.088], [0.79, 1.827, 23.759], [4.462, 8.761, 12.475], [4.362, 4.682, 18.448], [0.549, 9.883, 18.516], [2.54, 1.865, 21.805], [4.02, 0.631, 19.972], [9.498, 2.134, 19.783], [2.539, 3.119, 23.388], [4.421, 3.223, 19.929], [0.842, 0.684, 20.166], [2.496, 7.426, 19.703], [6.04, 4.585, 21.995], [6.04, 7.111, 21.802], [6.202, 2.259, 19.629], [7.822, 6.381, 20.06], [9.817, 5.622, 18.036], [4.648, 9.244, 16.47], [7.79, 0.453, 22.286], [0.788, 5.704, 22.284], [0.766, 3.235, 19.882], [5.531, 6.312, 17.881], [7.789, 1.826, 23.756], [0.79, 0.455, 22.287], [0.838, 8.483, 20.063], [7.791, 5.702, 22.284], [9.542, 7.11, 21.802], [6.039, 8.368, 23.383], [2.54, 9.839, 21.996], [9.349, 5.831, 16.33], [0.1, 8.048, 17.589], [1.739, 7.582, 16.499], [7.416, 2.342, 13.127], [10.138, 7.094, 13.582], [8.05, 6.816, 16.374], [8.638, 6.439, 13.539], [2.595, 7.728, 14.76], [6.344, 7.966, 16.477], [2.034, 9.479, 12.11], [9.028, 10.477, 14.841], [6.036, 6.307, 11.688], [7.013, 3.277, 16.12], [5.852, 3.494, 17.788], [1.918, 1.061, 17.855], [0.231, 0.39, 16.11], [7.849, 1.715, 15.085], [9.977, 8.692, 14.004], [9.002, 9.0, 19.214], [0.199, 6.32, 15.224], [6.514, 5.942, 13.572], [0.873, 0.956, 13.251]]}, "structure_after_r2SCAN": {"cell_angstrom": [10.5, 10.5, 29.0], "elements": "Si O Si O O O O O O Si O O O O Si Si O Si O Si O O O O Si O Si Si O O Si O O Si Si Si O O O Si O Si O O O Si Si Si Si O O O O O O O O O O O Si Si O O Si O O Si O O O O Hf O O O O O O O O O O O Hf Hf Hf O Hf O O O O O Hf Hf O O Hf O Hf O O O Hf O O O O Hf Hf O O Hf O O O O Hf Hf O O Hf Hf O O Hf O O Hf O O O Hf Hf O O O Hf O Hf O Hf O V O In In V O O O In O In O In O O O O O O O In O", "tags": "1110101011001010111000011000011000001001101011011110011011100010000111001111212221121112122211122121222212112221222121112112111221111221122122221111111111111111111111", "positions_angstrom": [[3.516, 9.569, 11.33], [1.405, 0.879, 10.597], [2.334, 1.445, 13.765], [9.895, 1.526, 6.115], [9.999, 9.773, 11.406], [2.95, 8.216, 5.392], [3.305, 0.255, 14.238], [3.954, 6.67, 8.817], [9.988, 2.229, 10.336], [0.862, -0.003, 11.825], [7.539, 0.433, 5.346], [5.524, 9.154, 5.317], [0.473, 6.8, 11.938], [8.316, 4.594, 7.758], [8.371, 9.716, 11.395], [4.426, 3.384, 8.64], [5.59, 2.055, 12.36], [7.209, 4.691, 8.91], [2.998, 2.321, 12.567], [0.412, 2.685, 6.657], [1.203, 8.597, 7.304], [1.874, 0.763, 8.282], [1.94, 2.366, 6.241], [7.285, 6.23, 9.42], [6.714, 7.233, 10.568], [10.326, 4.081, 6.092], [7.068, 9.426, 5.788], [8.041, 10.284, 8.387], [0.317, 2.795, 8.286], [5.784, 8.287, 9.757], [1.2, 1.744, 16.411], [9.375, 7.399, 7.338], [2.1, 6.208, 6.887], [9.219, 7.242, 5.72], [4.06, 9.236, 6.047], [2.875, 1.327, 7.092], [5.77, 7.52, 14.448], [3.12, 4.274, 8.312], [8.546, 5.795, 5.395], [9.173, 3.589, 10.758], [8.018, 0.081, 12.742], [1.636, 7.568, 6.114], [7.855, 8.162, 11.343], [5.764, 4.244, 8.287], [7.687, 3.649, 10.057], [4.265, 2.019, 11.521], [8.265, 1.59, 6.223], [4.362, 8.188, 9.011], [0.269, 6.385, 10.331], [4.309, 3.013, 10.229], [7.818, 10.329, 9.981], [0.289, 7.352, 5.188], [3.415, 0.221, 6.048], [9.855, 5.048, 10.393], [3.231, 8.811, 9.952], [9.588, 9.929, 8.051], [8.909, 3.482, 12.341], [4.033, 0.533, 10.937], [8.962, 4.249, 15.732], [7.849, 1.303, 7.802], [10.303, 8.498, 8.101], [2.657, 5.803, 8.361], [1.602, 5.942, 9.569], [7.112, 9.356, 7.42], [8.732, 4.411, 6.214], [4.313, 8.902, 7.598], [8.168, 8.371, 5.186], [0.759, 1.636, 9.331], [1.97, 2.319, 15.102], [10.337, 7.779, 9.58], [4.19, 2.051, 7.738], [7.878, 3.098, 5.721], [1.191, 4.575, 18.211], [6.506, 8.858, 18.375], [2.91, 3.571, 17.903], [2.666, 9.009, 17.923], [0.967, 4.334, 23.564], [4.456, 5.94, 19.897], [4.468, 4.334, 23.564], [0.968, 9.583, 23.565], [9.72, 1.925, 21.555], [2.66, 6.133, 17.765], [6.468, 4.046, 14.231], [7.968, 9.582, 23.564], [7.953, 10.308, 18.027], [4.608, 9.88, 18.188], [6.13, 7.194, 19.442], [4.47, 9.582, 23.564], [2.749, 2.112, 19.437], [6.219, 9.9, 21.745], [6.217, 1.927, 21.555], [9.72, 9.899, 21.744], [9.652, 0.901, 18.026], [7.908, 0.856, 19.943], [4.187, 8.953, 14.256], [2.718, 8.432, 23.135], [4.465, 7.142, 23.502], [4.448, 8.472, 19.652], [9.719, 3.183, 23.137], [6.17, 0.902, 17.949], [4.469, 5.767, 22.034], [7.971, 4.333, 23.565], [7.971, 7.141, 23.505], [4.47, 1.893, 23.512], [9.857, 7.236, 19.331], [2.718, 4.652, 21.746], [8.044, 9.575, 16.172], [0.431, 3.032, 17.091], [9.72, 4.647, 21.742], [6.219, 3.182, 23.138], [9.72, 8.432, 23.136], [8.1, 3.319, 19.285], [0.969, 7.141, 23.509], [4.47, 0.52, 22.039], [2.713, 7.178, 21.551], [1.057, 5.98, 19.844], [0.97, 1.892, 23.51], [4.568, 8.888, 12.333], [4.505, 4.76, 18.214], [0.704, 9.918, 18.297], [2.72, 1.93, 21.556], [4.228, 0.71, 19.75], [9.688, 2.201, 19.518], [2.719, 3.184, 23.139], [4.572, 3.304, 19.71], [1.01, 0.739, 19.924], [2.66, 7.493, 19.462], [6.22, 4.65, 21.746], [6.22, 7.176, 21.553], [6.358, 2.324, 19.394], [7.988, 6.446, 19.815], [9.954, 5.604, 17.831], [4.86, 9.348, 16.25], [7.97, 0.517, 22.037], [0.968, 5.769, 22.035], [0.963, 3.307, 19.714], [5.656, 6.397, 17.648], [7.969, 1.891, 23.507], [0.97, 0.52, 22.038], [1.01, 8.536, 19.855], [7.971, 5.767, 22.035], [9.722, 7.175, 21.553], [6.219, 8.432, 23.135], [2.72, 9.904, 21.747], [9.448, 5.751, 16.134], [0.255, 8.032, 17.428], [1.845, 7.563, 16.279], [7.423, 2.289, 12.997], [10.218, 7.049, 13.502], [8.121, 6.703, 16.233], [8.715, 6.392, 13.496], [2.74, 7.735, 14.568], [6.539, 8.027, 16.248], [2.067, 9.464, 12.09], [9.229, 10.511, 14.665], [5.975, 6.284, 11.617], [7.136, 3.221, 15.961], [5.998, 3.563, 17.602], [2.139, 1.103, 17.661], [0.431, 0.341, 16.009], [7.975, 1.672, 14.956], [10.088, 8.647, 13.947], [9.174, 9.058, 18.995], [0.352, 6.258, 15.087], [6.572, 5.897, 13.458], [0.823, 0.888, 13.215]]}, "run_times": ["melt and quench of 2 cells with the learned potential PET-MAD, 64 runs (166 atoms): 2,128 to 5,548 s each on 4 vCPUs (AMD EPYC, Intel Xeon).", "r²SCAN relaxation, 127 runs (166 atoms): 118 to 1,987 s each on 16 vCPUs (AMD EPYC, Intel Xeon).", "HSE06 single point, 4 runs (166 atoms): 522 to 996 s each on 16 vCPUs (AMD EPYC, Intel Xeon)."]}